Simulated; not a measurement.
{"formula": "ScMn3Rh4", "space_group": "Im-3m", "property": "orbital make-up of the electronic states", "method": {"name": "r²SCAN, with Löwdin's projections of the states", "program": "our DFT code", "known_error": "In our tests on 61 crystals, our DFT code and VASP agreed within 0.05 eV on a centre and 1 point on a share nine times in ten, but another choice of orbitals often changes a share by 10 to 60% of itself, and typically moves a centre by 0.1 eV, or by 0.3 for an early metal's d and 0.7 for a metal's p."}, "notes": ["Our DFT code projects the states on free atoms' orbitals, made orthogonal by Löwdin's method, and our own script averages over energy, so counts and shares are approximate.", "A shell's centre is the mean energy of the middle 80% of its filled states, over all its element's atoms, and its marks are the means around their 10% and 90% points. Its count includes its share of the bonds, so a formally empty shell has one too.", "Energies are from the Fermi level, and states are counted down to −12 eV, or −17 for Sc 3d. A shell may have gaps between its marks, so its centre is a mean and needn't be a level. Weight in a distant band can pull a mark far out, and the centre too.", "Densities of states are of both spins, and are converged to about 5%, except beside narrow peaks and in dips. Those at the Fermi level are averaged over about 0.1 eV, so beside a steep edge they take in its tail.", "The rest of the states lies in shells that aren't named, such as most elements' outer s, or in no orbital, as between the atoms. Most metals' empty p shells aren't projected on, so their neighbours' counts and shares take in part of that weight.", "The d shell of Sc is wide enough to take in part of the neighbours' states, so its weight in the filled states and at the Fermi level can be too high.", "The remaining notes are on the crystal's structure and ground state.", "r²SCAN can give a metal moments that are too large, or that the real one lacks, and can choose the wrong order.", "r²SCAN's large moments on Mn made several metals' volumes over 5% too large in our tests."], "values": {"filled_shells": {"Sc 3d": {"electrons_per_atom": 1.9, "centre_eV": -2.71, "lower_mark_eV": -4.4, "upper_mark_eV": -0.7}, "Mn 3d": {"electrons_per_atom": 5.5, "centre_eV": -2.62, "lower_mark_eV": -4.3, "upper_mark_eV": -0.9}, "Rh 4d": {"electrons_per_atom": 8.5, "centre_eV": -2.43, "lower_mark_eV": -4.3, "upper_mark_eV": -0.8}}, "states_at_the_fermi_level_per_eV_per_atom": 0.66, "mean_states_per_eV_per_atom_in_ranges_from_the_fermi_level": {"−1.5 to 0 eV": 1.24, "−0.3 to 0 eV": 0.91, "0 to 0.3 eV": 0.5, "0 to 1.5 eV": 0.32}, "shares_at_the_fermi_level_percent": {"Rh 4d": 47, "Mn 3d": 30, "Sc 3d": 4, "the rest": 19}, "states_at_the_fermi_level_per_eV_per_atom_of_its_element": {"Sc 3d": 0.2, "Mn 3d": 0.54, "Rh 4d": 0.62}}, "structure": {"cell": {"a": 6.143}, "sites": [["Sc", "2a", 0, 0, 0], ["Mn", "6b", 0, 0.5, 0.5], ["Rh", "8c", 0.25, 0.25, 0.25]], "relaxed_in": "r²SCAN", "starting_structure": "a calculated one from the Alexandria database"}, "ground_state": {"method": "r²SCAN", "program": "our DFT code", "energy_above_hull_meV_per_atom": 0, "magnetic_order": "ferromagnetic"}, "notes_on_the_results": {"notes": ["Within 1.5 eV of the Fermi level the density of states, per eV and atom and averaged over about 0.1 eV, is highest (2.26) at −1.40 eV. Within 1.5 eV of the Fermi level it is lowest (0.14) at +0.75 eV."]}, "run_times": {"this_property": ["Our DFT code, r²SCAN single point with density of states (8 atoms, 8×8×8 k-mesh, 15×15×15 k-mesh for the density of states, spin-polarised): 15 s on 16 vCPUs (AMD EPYC)."]}}